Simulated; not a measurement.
{"formula": "Cu2Ga2Te3Se", "space_group": "C2", "property": "infrared spectrum", "method": {"name": "r²SCAN+rVV10, from the harmonic vibrations at Γ and the Born charges, with the response to a field in r²SCAN", "program": "dft", "known_error": "In our tests of r²SCAN on 200 measured infrared and Raman lines of 41 crystals, half of the frequencies were within 1.6% and nine in ten within 7%, soft ones worst, but no intensity was compared with a measurement."}, "notes": ["By symmetry, the optical modes are 10A + 11B, seen in both Raman and infrared spectra.", "Only a few kinds of bond are examined in naming a mode's motion, so it may also stretch others.", "The lines are at their harmonic, transverse frequencies. Stability away from Γ wasn't calculated. Intensities are areas, averaged over directions and for a mole of the formula as it's written. A relative one has the largest as 100. Brackets give the direction of the field that is absorbed. Only the main shares of the kinetic energy are given.", "The values leave out spin–orbit coupling.", "The remaining notes are on the crystal's structure and ground state.", "r²SCAN+rVV10 puts Cu's and Ag's filled d levels too high, so such a compound's gap is typically 0.6 to 1.1 eV too narrow, and can close.", "With spin–orbit coupling a gap in r²SCAN+rVV10 is usually too narrow, so it needn't be nearer the real one than the gap without."], "structure": {"cell": {"a": 13.085, "b": 5.904, "c": 5.892, "beta": 116.36}, "sites": [["Cu", "4c", 0.1189, 0, 0.8558], ["Ga", "4c", 0.1216, 0.4752, 0.3824], ["Te", "2a", 0, 0.7449, 0], ["Te", "4c", 0.2497, 0.736, 0.7633], ["Se", "2b", 0, 0.2322, 0.5]], "relaxed_in": "r²SCAN+rVV10", "starting_structure": "a calculated one from the Open Quantum Materials Database"}, "values": {"infrared_active_lines": 21, "strongest_line_cm-1": 222, "its_intensity_km_per_mol": 320, "total_intensity_km_per_mol": 982, "highest_polar_longitudinal_frequency_cm-1": 238, "lines": [{"frequency_cm-1": 59, "symmetry": "A (∥ b)", "relative_intensity": 0, "raman_active": true, "kinetic_energy": "Te 44%, Cu 35%"}, {"frequency_cm-1": 60, "symmetry": "B (⊥ b)", "relative_intensity": 0, "raman_active": true, "kinetic_energy": "Te 43%, Cu 36%"}, {"frequency_cm-1": 78, "symmetry": "B (⊥ b)", "relative_intensity": 2, "raman_active": true, "kinetic_energy": "Te 37%, Cu 31%, Ga 25%"}, {"frequency_cm-1": 79, "symmetry": "A (∥ b)", "relative_intensity": 0, "raman_active": true, "kinetic_energy": "Te 58%, Ga 27%, Cu 15%"}, {"frequency_cm-1": 82, "symmetry": "B (⊥ b)", "relative_intensity": 0, "raman_active": true, "kinetic_energy": "Ga 34%, Te 33%, Se 18%"}, {"frequency_cm-1": 85, "symmetry": "A (∥ b)", "relative_intensity": 0, "raman_active": true, "kinetic_energy": "Te 38%, Cu 33%, Ga 20%"}, {"frequency_cm-1": 146, "symmetry": "A (∥ b)", "relative_intensity": 0, "raman_active": true, "kinetic_energy": "Te 62%, Cu 28%"}, {"frequency_cm-1": 148, "symmetry": "B (⊥ b)", "relative_intensity": 0, "raman_active": true, "kinetic_energy": "Te 70%, Se 20%"}, {"frequency_cm-1": 150, "symmetry": "A (∥ b)", "relative_intensity": 0, "raman_active": true, "kinetic_energy": "Cu 54%, Te 21%"}, {"frequency_cm-1": 152, "symmetry": "B (⊥ b)", "relative_intensity": 0, "raman_active": true, "kinetic_energy": "Cu 76%"}, {"frequency_cm-1": 160, "symmetry": "B (⊥ b)", "relative_intensity": 0, "raman_active": true, "kinetic_energy": "Te 75%"}, {"frequency_cm-1": 169, "symmetry": "A (∥ b)", "relative_intensity": 0, "raman_active": true, "kinetic_energy": "Cu 60%, Ga 17%"}, {"frequency_cm-1": 173, "symmetry": "B (⊥ b)", "relative_intensity": 14, "raman_active": true, "kinetic_energy": "Cu 52%, Te 44%"}, {"frequency_cm-1": 176, "symmetry": "A (∥ b)", "relative_intensity": 6, "raman_active": true, "kinetic_energy": "Cu 55%, Te 44%"}, {"frequency_cm-1": 194, "symmetry": "B (⊥ b)", "relative_intensity": 41, "raman_active": true, "kinetic_energy": "Se 50%, Cu 36%", "motion": "stretches Cu–Se"}, {"frequency_cm-1": 200, "symmetry": "B (⊥ b)", "relative_intensity": 33, "raman_active": true, "kinetic_energy": "Ga 50%, Te 40%"}, {"frequency_cm-1": 206, "symmetry": "A (∥ b)", "relative_intensity": 7, "raman_active": true, "kinetic_energy": "Ga 64%, Te 35%"}, {"frequency_cm-1": 210, "symmetry": "A (∥ b)", "relative_intensity": 53, "raman_active": true, "kinetic_energy": "Ga 70%, Te 29%"}, {"frequency_cm-1": 214, "symmetry": "B (⊥ b)", "relative_intensity": 23, "raman_active": true, "kinetic_energy": "Ga 68%, Te 27%"}, {"frequency_cm-1": 222, "symmetry": "B (⊥ b)", "relative_intensity": 100, "raman_active": true, "kinetic_energy": "Ga 49%, Se 44%", "motion": "stretches Ga–Se"}, {"frequency_cm-1": 227, "symmetry": "A (∥ b)", "relative_intensity": 26, "raman_active": true, "kinetic_energy": "Ga 58%, Se 35%", "motion": "stretches Ga–Se"}]}, "ground_state": {"method": "r²SCAN+rVV10", "program": "dft", "energy_above_hull_meV_per_atom": 12, "magnetic_order": "none"}, "notes_on_the_results": {"notes": ["The Born charges, as means over directions and each element's atoms, are 0.76 for Cu, 2.58 for Ga, −1.52 for Te and −2.13 for Se. A line's dipole needn't follow from the mean Born charges, since their principal values run from −2.28 to −1.02 for Te and from −3.06 to −1.54 for Se."]}, "run_times": {"this_property": ["r²SCAN+rVV10 finite-difference Γ-point phonons with their ground state (8 atoms, 200 k-points): 3.4 min on 16 vCPUs (AMD EPYC).", "r²SCAN DFPT permittivity and Born charges with their ground state (8 atoms, 200 k-points, further k-points of its own for the field's response): 2.8 min on 16 vCPUs (AMD EPYC).", "Together these used 99 vCPU-minutes."]}}